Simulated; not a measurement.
{"formula": "Ca3ScIn12", "space_group": "P4/mmm", "property": "Bader charges", "method": {"name": "r²SCAN, with Bader's analysis of the density", "program": "our DFT code", "known_error": "In our tests on over 100 crystals, our DFT code's and VASP's mean charges of an element differed by 0.01 e in the median, and by about 0.3 e at most, in perchlorates, where our DFT code's match a calculation with all the electrons."}, "notes": ["Sites are numbered by element in the order of the structure's list, and are given only where an element's atoms differ by 0.05 e or more.", "A Bader charge is not an oxidation state: in a salt it's usually smaller, and in an alloy it also counts how the atoms share the space.", "Our own script averages the atoms' charges, and gives any maximum of the density on a bond between two like atoms of a non-metal or metalloid to those atoms.", "Electrons between the atoms, as in an electride, count as an atom's unless the density has a maximum there."], "structure": {"cell": {"a": 4.641, "c": 18.452}, "sites": [["Ca", "1a", 0, 0, 0], ["Ca", "2g", 0, 0, 0.2561], ["Sc", "1b", 0, 0, 0.5], ["In", "1c", 0.5, 0.5, 0], ["In", "1d", 0.5, 0.5, 0.5], ["In", "2h", 0.5, 0.5, 0.2535], ["In", "4i", 0, 0.5, 0.1275], ["In", "4i", 0, 0.5, 0.3819]], "relaxed_in": "r²SCAN", "starting_structure": "a calculated one from the Alexandria database"}, "values": {"mean_charges_e": {"Ca": 1.29, "Sc": 1.38, "In": -0.44}, "charges_of_unlike_sites_e": {"In1": -0.44, "In2": -0.4, "In3": -0.42, "In4": -0.42, "In5": -0.47}, "mean_basin_volumes_Å3": {"Ca": 14.4, "Sc": 13.7, "In": 28.4}}, "ground_state": {"method": "r²SCAN", "program": "our DFT code", "energy_above_hull_meV_per_atom": 29, "magnetic_order": "none"}, "run_times": {"this_property": ["Our DFT code, r²SCAN single point with Bader charges (16 atoms, 600 k-points): 25 s on 16 vCPUs (Intel Xeon)."]}}